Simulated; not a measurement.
{"material": "amorphous Si₅₂N₂₈C₂₀ at 2.580 g/cm³", "family": "covalent amorphous films", "design": {"base": "Si", "second": "N", "second_percent": 28, "third": "C", "third_percent": 20, "fourth": null, "fourth_percent": 0, "packing": 94}, "nominal_atomic_percent": {"C": 20.0, "N": 28.0, "Si": 52.0}, "method": "One cell of this glass, which learned potentials quenched from the melt and DFT then relaxed. One cell's values scatter about the glass's. Springs hindered gas molecules from forming while it was hot, and where there is Si they also hinder any O from bonding to C or H. The density is an input. So fast a quench leaves far more dangling bonds than a real film has, and the composition may really crystallise or unmix. VASP then calculated the cells in r²SCAN+rVV10 at one k-point, without spin. A cell counts as relaxed if no force is over 0.15 eV/Å. A learned potential proposes how the ions follow a strain or a field, and directions in which it slides are pinned. That can leave one cell's modulus a fifth too high. The moduli are Voigt's averages, an upper bound. Neighbours are counted within 0.4 Å of the sum of their covalent radii but not across four-membered rings, and their means are over the atoms other than hydrogen. The mean bond length averages each kind of bond's median, and leaves out bonds to hydrogen. The formation energy is from the elements' crystals and molecules, whose runs had their own cutoff and k-meshes, with no correction. The electrons' responses are plain r²SCAN's. The spectrum is of independent electrons on a finer mesh, with the empty bands raised by HSE06's shift. The index is at 633 nm, from ε∞ in a finite field, with that spectrum's dispersion. A defect's absorption can pull a cell's index below √ε∞.", "check_against_measurements": {"summary": "Against measurements on deposited films, at their measured densities, this method's mean error, and its root-mean-square error in a change, were: Young's modulus 15% high and 31% (9 cases, and 4 with no value); index 31% high and 76% (10 cases, and 7 with no value); dielectric constant κ 4% low and 23% (13 cases, and 1 with no value). Over amorphous materials of all sorts, they were 1% high and 2% for 50 bond lengths, and 1% high and 13% for 53 coordination numbers. The index did no better than predicting no change. No formation energy or thermal conductivity was compared.", "properties": {"Young's modulus": {"bar": "missed, with an error in a change of 31%, against a bar of 22% and 143% for predicting no change", "least_change_taken_as_resolved": "37%"}, "dielectric constant κ": {"bar": "missed, with an error in a change of 23%, against a bar of 15% and 40% for predicting no change", "least_change_taken_as_resolved": "27%"}, "mean bond length": {"bar": "missed, with an error in a change of 2.7% among films, against a bar of 2% and 22% for predicting no change", "least_change_taken_as_resolved": "4%"}, "mean coordination number": {"bar": "missed, with an error in a change of 13% (15% among films), against a bar of 10% and 69% for predicting no change", "least_change_taken_as_resolved": "17%"}}, "failed": {"refractive index": "an error in a change of 76%, against a bar of 3.5% and 18% for predicting no change"}}, "atoms_in_the_cell": {"C": 20, "N": 28, "Si": 52}, "density_g_per_cm3": 2.58, "youngs_modulus_gpa": 192.912, "mean_coordination": 3.62, "mean_bond_length_angstrom": 1.916, "formation_energy_ev_per_atom": -0.308, "pressure_gpa": -10.371, "bulk_modulus_gpa": 97.708, "shear_modulus_gpa": 82.375, "failures": [], "structure_from_the_learned_potential": {"cubic_cell_side_angstrom": 11.044, "positions_angstrom": {"C": [[9.462, 10.229, 0.616], [2.604, 1.402, 4.641], [8.203, 5.178, 1.51], [10.322, 6.063, 8.305], [0.642, 8.559, 9.913], [3.374, 4.667, 4.422], [4.648, 5.13, 7.752], [1.831, 3.577, 6.711], [2.165, 6.215, 0.592], [10.706, 1.054, 6.339], [7.765, 8.148, 2.588], [8.873, 0.902, 8.989], [9.956, 4.013, 5.802], [1.242, 0.451, 2.016], [6.615, 5.817, 4.908], [5.869, 8.065, 10.909], [7.47, 7.159, 8.36], [5.86, 2.714, 9.309], [10.643, 7.371, 1.578], [4.693, 6.867, 2.511]], "N": [[6.849, 2.796, 2.781], [0.697, 6.301, 5.591], [4.557, 2.443, 6.573], [7.413, 4.654, 4.629], [8.228, 1.852, 4.81], [4.109, 10.806, 0.801], [7.04, 0.055, 2.452], [0.465, 5.013, 3.018], [8.816, 7.481, 10.702], [9.62, 10.726, 3.602], [2.032, 7.339, 3.5], [9.767, 9.116, 7.66], [5.595, 0.718, 4.699], [4.857, 8.05, 7.938], [9.057, 6.969, 5.777], [7.246, 3.235, 7.144], [4.426, 4.99, 10.962], [4.462, 7.681, 5.007], [10.954, 2.272, 3.714], [2.058, 8.924, 1.302], [6.558, 0.291, 10.708], [10.763, 3.164, 8.733], [10.771, 4.835, 11.013], [4.113, 10.468, 6.243], [2.489, 8.601, 6.55], [1.997, 4.892, 9.138], [6.261, 0.591, 7.799], [3.522, 9.867, 3.373]], "Si": [[2.785, 10.384, 1.815], [3.71, 5.626, 1.458], [4.178, 8.587, 6.449], [8.747, 6.114, 9.327], [6.937, 1.33, 3.72], [8.791, 6.909, 1.582], [3.608, 8.089, 3.533], [10.324, 3.885, 3.797], [8.009, 4.13, 3.009], [6.098, 7.692, 1.609], [5.758, 0.418, 1.203], [5.471, 3.514, 7.617], [7.39, 8.322, 9.915], [8.998, 4.392, 11.014], [5.262, 0.857, 6.427], [3.95, 0.063, 4.504], [0.913, 8.285, 2.539], [4.88, 6.047, 4.363], [11.04, 7.857, 8.277], [2.358, 10.255, 7.056], [9.808, 1.162, 4.61], [0.314, 10.379, 3.404], [3.098, 5.682, 10.11], [8.114, 10.631, 10.249], [1.192, 0.349, 5.444], [1.641, 7.122, 6.847], [7.387, 1.899, 8.261], [8.153, 3.47, 5.682], [0.491, 5.711, 1.288], [8.463, 10.072, 2.375], [3.117, 3.01, 5.629], [11.036, 0.477, 0.417], [3.644, 10.576, 10.102], [5.486, 0.854, 9.407], [5.381, 2.662, 1.853], [0.283, 4.726, 9.327], [5.512, 3.681, 10.822], [7.631, 7.387, 4.817], [1.069, 10.406, 9.523], [4.393, 8.272, 9.727], [2.176, 7.934, 10.928], [3.314, 3.729, 2.72], [10.164, 10.908, 7.851], [5.769, 6.561, 7.657], [1.572, 1.953, 3.113], [10.221, 5.789, 6.299], [2.683, 5.028, 7.506], [9.879, 2.239, 9.979], [1.589, 5.778, 4.197], [0.126, 2.941, 6.943], [8.421, 8.123, 6.939], [10.236, 8.509, 0.111]]}}, "structure_relaxed_by_dft": {"cubic_cell_side_angstrom": 11.044, "positions_angstrom": {"C": [[9.453, 10.225, 0.619], [2.603, 1.4, 4.62], [8.198, 5.176, 1.502], [10.323, 6.076, 8.28], [0.628, 8.584, 9.9], [3.371, 4.669, 4.43], [4.644, 5.121, 7.762], [1.849, 3.546, 6.729], [2.159, 6.224, 0.585], [10.704, 1.062, 6.332], [7.751, 8.168, 2.567], [8.874, 0.909, 8.995], [9.962, 4.008, 5.82], [1.231, 0.437, 2.027], [6.581, 5.877, 5.01], [5.869, 8.021, 10.86], [7.494, 7.16, 8.322], [5.846, 2.674, 9.331], [10.642, 7.379, 1.582], [4.694, 6.854, 2.511]], "N": [[6.82, 2.835, 2.815], [0.719, 6.278, 5.612], [4.559, 2.424, 6.572], [7.41, 4.71, 4.68], [8.217, 1.865, 4.824], [4.147, 10.781, 0.841], [7.061, 0.091, 2.456], [0.444, 5.023, 3.033], [8.823, 7.473, 10.701], [9.634, 10.745, 3.59], [2.036, 7.32, 3.491], [9.799, 9.115, 7.64], [5.593, 0.708, 4.7], [4.907, 8.021, 7.874], [9.083, 6.977, 5.744], [7.242, 3.229, 7.174], [4.435, 5.001, 10.956], [4.479, 7.691, 4.992], [10.923, 2.281, 3.707], [2.061, 8.909, 1.318], [6.552, 0.263, 10.716], [10.758, 3.182, 8.729], [10.77, 4.859, 10.997], [4.105, 10.46, 6.239], [2.483, 8.583, 6.544], [1.99, 4.921, 9.122], [6.246, 0.571, 7.815], [3.498, 9.859, 3.377]], "Si": [[2.78, 10.384, 1.816], [3.689, 5.634, 1.468], [4.172, 8.59, 6.423], [8.753, 6.122, 9.298], [6.924, 1.35, 3.739], [8.778, 6.919, 1.551], [3.612, 8.089, 3.52], [10.298, 3.9, 3.832], [7.978, 4.168, 3.039], [6.085, 7.695, 1.583], [5.779, 0.402, 1.223], [5.456, 3.49, 7.637], [7.404, 8.314, 9.881], [9.001, 4.397, 11.016], [5.261, 0.837, 6.432], [3.945, 0.058, 4.501], [0.914, 8.274, 2.559], [4.856, 6.045, 4.361], [11.041, 7.863, 8.273], [2.36, 10.236, 7.096], [9.796, 1.171, 4.624], [0.324, 10.386, 3.42], [3.096, 5.692, 10.104], [8.122, 10.633, 10.24], [1.211, 0.344, 5.477], [1.661, 7.108, 6.856], [7.383, 1.885, 8.28], [8.153, 3.486, 5.711], [0.481, 5.716, 1.289], [8.472, 10.087, 2.366], [3.122, 2.994, 5.627], [11.031, 0.459, 0.427], [3.612, 10.532, 10.146], [5.46, 0.796, 9.412], [5.365, 2.67, 1.881], [0.269, 4.757, 9.306], [5.501, 3.677, 10.831], [7.669, 7.436, 4.774], [1.107, 10.465, 9.516], [4.431, 8.254, 9.64], [2.108, 7.954, 10.932], [3.289, 3.726, 2.73], [10.217, 10.921, 7.869], [5.826, 6.52, 7.538], [1.529, 1.949, 3.117], [10.223, 5.784, 6.301], [2.707, 5.02, 7.502], [9.897, 2.241, 9.983], [1.599, 5.766, 4.202], [0.133, 2.933, 6.942], [8.452, 8.152, 6.9], [10.239, 8.523, 0.108]]}}, "run_times": ["melt and quenches on learned NEPs in LAMMPS, and an anneal on PET-MAD-S 1.6, 6 runs (100 atoms): 2,226 to 4,268 s each on 4 vCPUs (AMD EPYC, Intel Xeon).", "r²SCAN+rVV10 relaxation in VASP, 6 runs (100 atoms): 383 to 1,386 s each on 16 vCPUs (AMD EPYC, Intel Xeon).", "r²SCAN response to a field in VASP, 3 runs (100 atoms): 1,623 to 2,939 s each on 16 vCPUs (AMD EPYC).", "r²SCAN response to a field in VASP (again, by damped steps, as the Born charges had missed their sum rule) (100 atoms): 4,734 s on 16 vCPUs (AMD EPYC).", "r²SCAN+rVV10 force constants in VASP, 3 runs (100 atoms): 532 to 638 s each on 16 vCPUs (AMD EPYC, Intel Xeon).", "r²SCAN+rVV10 elastic constants in VASP, 6 runs (100 atoms): 589 to 1,029 s each on 16 vCPUs (AMD EPYC, Intel Xeon).", "HSE06 levels in VASP, 4 runs (100 atoms): 75 to 672 s each on 16 vCPUs (AMD EPYC).", "r²SCAN optical spectrum in VASP, 4 runs (100 atoms): 395 to 504 s each on 16 vCPUs (AMD EPYC, Intel Xeon).", "r²SCAN response to a field in VASP, with no result: 55 s on 16 vCPUs (Intel Xeon)."]}